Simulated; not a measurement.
{"formula": "La2Zn5Al", "space_group": "Cmcm", "property": "orbital make-up of the electronic states", "method": {"name": "r²SCAN, with Löwdin's projections of the states", "program": "our DFT code", "known_error": "In our tests on 61 crystals, our DFT code and VASP agreed within 0.05 eV on a centre and 1 point on a share nine times in ten, but another choice of orbitals often changes a share by 10 to 60% of itself, and typically moves a centre by 0.1 eV, or by 0.3 for an early metal's d and 0.7 for a metal's p."}, "notes": ["Our DFT code projects the states on free atoms' orbitals, made orthogonal by Löwdin's method, and our own script averages over energy, so counts and shares are approximate.", "A shell's centre is the mean energy of the middle 80% of its filled states, over all its element's atoms, and its marks are the means around their 10% and 90% points. Its count includes its share of the bonds, so a formally empty shell has one too.", "In our tests against measurement (in arXiv:1505.05245 and arXiv:2007.11150), r²SCAN put the d states of Zn and Cd 1.6 to 3.2 eV too high.", "Energies are from the Fermi level, and states are counted down to −12 eV, or −17 for La 5d, Zn 3d and Al 3p. A shell may have gaps between its marks, so its centre is a mean and needn't be a level. Weight in a distant band can pull a mark far out, and the centre too.", "Densities of states are of both spins, and are converged to about 5%, except beside narrow peaks and in dips. Those at the Fermi level are averaged over about 0.1 eV, so beside a steep edge they take in its tail.", "The rest of the states lies in shells that aren't named, such as most elements' outer s, or in no orbital, as between the atoms. Most metals' empty p shells aren't projected on, so their neighbours' counts and shares take in part of that weight.", "The d shell of La is wide enough to take in part of the neighbours' states, so its weight in the filled states and at the Fermi level can be too high.", "The f shell of La is empty in the free atom, so its count is mixed in from other states, and its weight in the filled states and at the Fermi level depends much on the projection."], "values": {"filled_shells": {"La 5d": {"electrons_per_atom": 2.8, "centre_eV": -1.85, "lower_mark_eV": -5.7, "upper_mark_eV": -0.2}, "La 4f": {"electrons_per_atom": 0.2, "centre_eV": -1.24, "lower_mark_eV": -4.7, "upper_mark_eV": -0.1}, "Zn 3d": {"electrons_per_atom": 10.0, "centre_eV": -7.25, "lower_mark_eV": -7.7, "upper_mark_eV": -6.8}, "Al 3p": {"electrons_per_atom": 2.8, "centre_eV": -1.58, "lower_mark_eV": -4.9, "upper_mark_eV": -0.3}}, "states_at_the_fermi_level_per_eV_per_atom": 0.54, "mean_states_per_eV_per_atom_in_ranges_from_the_fermi_level": {"−1.5 to 0 eV": 0.62, "−0.3 to 0 eV": 0.7, "0 to 0.3 eV": 0.53, "0 to 1.5 eV": 0.4}, "shares_at_the_fermi_level_percent": {"La 5d": 47, "Al 3p": 15, "La 4f": 5, "Zn 3d": 1, "the rest": 32}, "states_at_the_fermi_level_per_eV_per_atom_of_its_element": {"La 5d": 1.0, "La 4f": 0.1, "Zn 3d": 0.009, "Al 3p": 0.67}}, "structure": {"cell": {"a": 4.531, "b": 16.507, "c": 8.976}, "sites": [["La", "4a", 0, 0, 0], ["La", "4c", 0, 0.2096, 0.25], ["Zn", "4c", 0, 0.4054, 0.25], ["Zn", "8f", 0, 0.1834, 0.608], ["Zn", "8f", 0, 0.3494, 0.5171], ["Al", "4c", 0, 0.5605, 0.25]], "relaxed_in": "r²SCAN", "starting_structure": "a calculated one from the Alexandria database"}, "ground_state": {"method": "r²SCAN", "program": "our DFT code", "energy_above_hull_meV_per_atom": 23, "magnetic_order": "none"}, "notes_on_the_results": {"notes": ["Within 1.5 eV of the Fermi level the density of states, per eV and atom and averaged over about 0.1 eV, is highest (0.88) at −0.45 eV. It stays above half of that from −1.23 to +0.42 eV. Within 1.5 eV of the Fermi level it is lowest (0.21) at +0.80 eV."]}, "run_times": {"this_property": ["Our DFT code, r²SCAN single point with density of states (16 atoms, 256 k-points, 1,800-point k-mesh for the density of states): 88 s on 16 vCPUs (AMD EPYC)."]}}